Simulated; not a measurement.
{"formula": "Cs4UO2(CO3)3", "space_group": "C2/c", "property": "elastic stiffness", "method": {"name": "r²SCAN, from the stresses under strains of about 1% with the atoms relaxed, at 0 K", "program": "dft", "known_error": "In our tests of r²SCAN on semiconductors and insulators without moments, the bulk modulus was typically 6% from the measured one (167 crystals), and the shear modulus 4%, mostly too high (57)."}, "notes": ["The constants are the independent ones, in Voigt's notation, with x along a and y in the plane of a and b.", "The first three moduli are a polycrystal's, as Hill's means of Reuss's and Voigt's bounds, and they give the sound speeds and the Debye temperature. The hydrostatic bulk modulus is a single crystal's, in the limit of zero pressure. The minimum conductivity is Cahill's estimate of what vibrations alone would carry in the same solid fully disordered, at high temperature, and isn't the crystal's.", "An elastically stable crystal can still have unstable vibrations.", "The values leave out spin–orbit coupling.", "The remaining notes are on the crystal's structure and ground state.", "Where empty 5f levels set the gap, that in r²SCAN can be far narrower than a hybrid functional's, and we haven't tested it against measurement.", "With spin–orbit coupling a gap in r²SCAN is usually too narrow, so it needn't be nearer the real one than the gap without."], "values": {"bulk_modulus_GPa": 24.6, "shear_modulus_GPa": 10.5, "young_modulus_GPa": 27.7, "poisson_ratio": 0.31, "elastically_stable": true, "elastic_constants_GPa": {"C11": 36.4, "C12": 21.5, "C13": 19.2, "C22": 44.2, "C23": 17.5, "C33": 38.3, "C44": 12.8, "C55": 9.8, "C66": 12.2, "C15": -6.3, "C25": -3.9, "C35": -5.6, "C46": -3.4}, "density_g_per_cm3": 4.51, "hydrostatic_bulk_modulus_GPa": 23.0, "bulk_modulus_bounds_GPa": [23.0, 26.1], "shear_modulus_bounds_GPa": [10.1, 11.0], "universal_anisotropy_index": 0.6, "bulk_over_shear_modulus": 2.33, "young_moduli_along_x_y_z_GPa": [21.3, 30.1, 26.4], "linear_compressibilities_along_x_y_z_per_TPa": [17.1, 9.89, 16.6], "longitudinal_sound_speed_km_per_s": 2.93, "transverse_sound_speed_km_per_s": 1.53, "mean_sound_speed_km_per_s": 1.71, "debye_temperature_K": 191, "minimum_lattice_thermal_conductivity_W_per_m_K": 0.47}, "structure": {"cell": {"a": 11.592, "b": 9.636, "c": 12.979, "beta": 93.67}, "sites": [["Cs", "8f", 0.1073, 0.1727, 0.0394], ["Cs", "8f", 0.1855, 0.3325, 0.3461], ["U", "4e", 0, 0.685, 0.25], ["C", "4e", 0, 0.9847, 0.25], ["C", "8f", 0.1151, 0.4609, 0.5933], ["O", "4e", 0, 0.115, 0.25], ["O", "8f", 0.038, 0.0888, 0.6747], ["O", "8f", 0.0579, 0.4742, 0.1622], ["O", "8f", 0.0923, 0.3282, 0.5865], ["O", "8f", 0.1435, 0.3152, 0.8158], ["O", "8f", 0.1877, 0.4808, 0.0407]], "relaxed_in": "r²SCAN", "starting_structure": "a calculated one from the Materials Project"}, "ground_state": {"method": "r²SCAN", "program": "dft", "energy_above_hull_meV_per_atom": 0, "magnetic_order": "none"}, "run_times": {"this_property": ["r²SCAN relaxation in a fixed cell for the elastic constants, 9 runs (38 atoms, 30 k-points): from 19 s (3 steps) to 58 s (6 steps) on 16 vCPUs (AMD EPYC), summing to 6.7 min."]}}